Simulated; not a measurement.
{"step": "RuOF3* → RuF3* + O*", "face": "Ru(0001)", "about": "Part of a network of reactions for the thermal atomic layer deposition of Ru on itself. The slab was cut from the crystal at rev-vdW-DF2's lattice (a = 2.711, c = 4.276 Å), and is 6.4 Å thick, with its lowest 50% of atoms held. In rev-vdW-DF2's tests of this slab with Cl, CO and an adatom, a finer k-mesh than the energies' moved an energy of adsorption by up to 0.01 eV (0.5%), a wider cell (where the site was the same) by 0.01 eV (0.6%), and more held layers by 0.07 eV (3.3%), where the percentages are of those energies' mean size.", "method": "Plane-wave PAW DFT in our DFT code. rev-vdW-DF2 made the structures and vibrations, from starts that learned potentials proposed, and r²SCAN+rVV10, optB88-vdW and RPBE are single points on those structures. optB88-vdW is close kin to rev-vdW-DF2, so their agreement shows little, and RPBE has no dispersion, so it binds large fragments too weakly. A star marks what is adsorbed. Each fragment is alone in its cell on a clean face, where a film that grows is crowded and rough. Energies are electronic, with no zero-point energy unless they say so. The slab is Ru64, with its lowest 32 atoms held, in a cell of 1.02 nm² by 22.5 Å, with a dipole correction. Its k-mesh is 2×2 shifted for structures and 3×3 shifted for energies, which are extrapolated from a Gaussian smearing of 0.2 eV. Each energy had a search for lower electronic states. rev-vdW-DF2's also tested for a magnet, and the other methods have spin only where it found one. Wavenumbers are with the slab held still, so by the reduced mass the stretch of a bond to one of its atoms is too low, by up to about half where that atom is much the lighter. Reactants and products are each at their lowest found, and apart, from runs that aren't among those timed here. Atoms count as bonded within 1.22 times the sum of their covalent radii plus 0.1 Å, and hollows of different stacking aren't told apart.", "search": "The learned potential PET-MAD began 18 scans and 40 guesses with the bonds half made, and refined the lowest, which it also tried at 24 other places. Another learned potential climbed from 32 copies of the lowest tops. DFT tried 4 of the lowest paths, and a lower one may exist. Moves between sites and conformers are taken to be faster than the step. One calculator jumped between all these structures, which is the likely cause of any warning on its trajectory's energy.", "known_errors": ["Against 15 barriers of small molecules on Ru, Rh, Ir and NiAl, derived from measurements (three are those of functionals that match molecular beams, one of them RPBE), the mean absolute error was 0.41 eV (46% of the mean size) in rev-vdW-DF2, 0.50 (55%) in r²SCAN+rVV10, 0.35 (39%) in optB88-vdW and 0.16 (18%) in RPBE. On average rev-vdW-DF2 put the 7 from the gas 0.56 eV (77%) too low, the 5 splittings on the surface 0.29 eV (31%) too low and the 3 recombinations 0.28 eV (22%) too high. In rev-vdW-DF2, 29 differences between them of over 0.2 eV (0.87 on average) were 58% off, and 86% had the right sign. So rev-vdW-DF2 missed our pass mark (0.2 eV and 25%, with differences under 50% off and 85% right in sign). RPBE met it. Trends between faces are barely tested. No measured case had a halogen, a precursor or a large ligand, or was on Mo or a silicide.", "In all 26 whole reactions that were checked against tabulated enthalpies (of metal halides, carbonyls and RuO₄), all four methods put the way from the gaseous precursor to the film too far uphill, by a mean 1.6 to 1.9 eV a molecule (47% to 57% of the mean size). Their spread doesn't show this error, and how it's shared among the steps is unknown.", "A random 162 steps were searched again on PET-MAD alone, about three times as hard and from another seed. In rev-vdW-DF2 its top was over 0.1 eV lower (about 14% of a typical barrier) in 24, and that much higher in 11. Only 10 of the lower ones were converged saddles that lead to the products, and those were at most 0.5 eV lower.", "As a test of the program alone, VASP made r²SCAN+rVV10 single points on the same structures for 1099 steps of smaller fragments without spin. Its barriers differed from our DFT code's by a mean 0.004 eV (0.6% of their mean size), and by at most 0.03."], "outcome": "The top is a saddle that was converged on DFT's forces, with a negative curvature along its mode. DFT relaxations from its two sides gave the structures before and after it. Those could stop at 0.05 eV/Å, so either may be a shelf and no true minimum.", "top_above_the_reactants_eV": {"rev-vdW-DF2": 0.36, "r²SCAN+rVV10": 0.51, "optB88-vdW": 0.38, "RPBE": 0.46, "range": "0.15 eV, 35% of their mean size (0.15 eV without RPBE)"}, "reaction_energy_eV": {"rev-vdW-DF2": -0.85, "r²SCAN+rVV10": -0.84, "optB88-vdW": -0.8, "RPBE": -0.72, "range": "0.13 eV, 16% of their mean size (0.05 eV without RPBE)", "signs": "agree"}, "rates": {"about": "By transition-state theory, at kT/h over the highest in free energy of the top and the two sides, with no tunnelling, diffusion or count of equivalent paths. Where two fragments meet, a constant is per site, and is to be multiplied by both coverages. The adsorbate's atoms vibrate harmonically on a rigid slab, with imaginary modes and those under 50 cm⁻¹ raised to that, which understates the entropy of what is loosely bound.", "°C": [200, 300, 400], "forward": {"rev-vdW-DF2_zero_point_change_to_the_top_eV": -0.03, "rev-vdW-DF2_prefactor_over_the_top_at_300_°C_per_s": "5.4e+12", "log10_rate_constant_per_s": {"rev-vdW-DF2": [9.1, 9.8, 10.3], "r²SCAN+rVV10": [7.6, 8.5, 9.2], "optB88-vdW": [8.9, 9.6, 10.1], "RPBE": [8.1, 8.9, 9.5], "range": [1.5, 1.3, 1.1], "range_without_RPBE": [1.5, 1.3, 1.1]}}, "backward": {"rev-vdW-DF2_zero_point_change_to_the_top_eV": -0.03, "rev-vdW-DF2_prefactor_over_the_top_at_300_°C_per_s": "1.2e+13", "log10_rate_constant_per_s": {"rev-vdW-DF2": [0.5, 2.7, 4.3], "r²SCAN+rVV10": [-0.9, 1.5, 3.3], "optB88-vdW": [0.7, 2.9, 4.5], "RPBE": [0.8, 3.0, 4.6], "range": [1.7, 1.5, 1.3], "range_without_RPBE": [1.6, 1.4, 1.2]}}}, "in_rev-vdW-DF2": {"apart": {"RuOF3*": "Ru to 2 Ru; F to 1 Ru (×2); O to 1 Ru", "RuF3*": "Ru to 3 Ru; F to 1 Ru (×2)", "O*": "O to 3 Ru"}, "along_the_path": {"before": {"eV_against_the_top_on_the_structures_mesh": -0.22, "parting_Ru1–O5_Å": 1.97, "bonded": "Ru to 3 Ru; F to 1 Ru (×2); O to 2 Ru"}, "top": {"eV_against_the_top_on_the_structures_mesh": 0.0, "parting_Ru1–O5_Å": 2.3, "bonded": "Ru to 3 Ru; F to 1 Ru (×2); O to 2 Ru"}, "after": {"eV_against_the_top_on_the_structures_mesh": -0.77, "parting_Ru1–O5_Å": 3.17, "bonded": "Ru to 3 Ru; F to 1 Ru (×2); O to 3 Ru"}}, "at_the_top": {"bonds_to_the_slab_Å": {"Ru1–Ru(s)": [2.46, 2.52, 2.73], "F3–Ru(s)": [2.13], "F4–Ru(s)": [2.11], "O5–Ru(s)": [1.97, 2.07]}, "own_bonds_Å": {"Ru1–F2": 1.88, "Ru1–F3": 2.1, "Ru1–F4": 2.0, "Ru1–O5": 2.3}, "bader_charge_e": -1.48, "bader_charges_e": {"Ru1": 1.12, "F2": -0.54, "F3": -0.62, "F4": -0.59, "O5": -0.84}, "work_function_eV": {"clean": 5.3, "with_it": 6.17}, "d_band_centre_of_the_bonded_atoms_when_clean_eV": -1.46, "largest_move_of_a_slab_atom_Å": 0.1, "wavenumbers_cm-1": "255i 55 75 94 122 178 191 198 287 308 330 363 470 514 600", "structure_Å": "Ru1 0.00 0.00 1.99; F2 0.83 -0.25 3.66; F3 -0.12 -2.09 2.04; F4 0.13 1.99 2.18; O5 -2.20 0.42 1.48; Ru(s) 1.43 -0.50 0.06; Ru(s) 0.04 1.94 0.07; Ru(s) -1.39 -0.52 -0.05; Ru(s) 0.01 -2.81 0.03; Ru(s) -2.67 1.88 0.09"}}, "run_times": ["a search for a fragment's poses with the learned potential PET-MAD (69 atoms): 450 s on 16 vCPUs (AMD EPYC).", "a search for a step's saddles with the learned potential PET-MAD (69 atoms): 1,608 s on 16 vCPUs (AMD EPYC).", "rev-vdW-DF2 search for a saddle and its ends in our DFT code, with the learned potential PET-MAD choosing the steps, 2 runs (69 atoms): 897 to 1,543 s each on 16 vCPUs (AMD EPYC).", "rev-vdW-DF2 relaxation of a slab in our DFT code (64 atoms): 29 s on 16 vCPUs (AMD EPYC).", "rev-vdW-DF2 single point on a slab in our DFT code, with a search for lower electronic states, 3 runs (64 to 69 atoms): 16 to 485 s each on 16 vCPUs (AMD EPYC).", "r²SCAN+rVV10 single point on a slab in our DFT code, with a search for lower electronic states, 2 runs (64 to 69 atoms): 130 to 217 s each on 16 vCPUs (AMD EPYC).", "optB88-vdW single point on a slab in our DFT code, with a search for lower electronic states, 2 runs (64 to 69 atoms): 32 to 67 s each on 16 vCPUs (AMD EPYC).", "RPBE single point on a slab in our DFT code, with a search for lower electronic states, 2 runs (64 to 69 atoms): 24 to 47 s each on 16 vCPUs (AMD EPYC).", "searches for saddles and their ends with a learned potential, and not DFT (69 atoms): 5 s on one shared H100.", "rev-vdW-DF2 force constants of an adsorbate by finite differences in our DFT code (69 atoms): 409 s on 16 vCPUs (AMD EPYC)."]}